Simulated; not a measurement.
{"series": "Cd in place of In at the dislocations of InP", "what_changes": "the dislocation", "about": "These values are gathered from the members' own records, and the series may have further members that aren't given here. A pair of members is compared in the methods that have both. The methods disagree on it if two put it in opposite orders, each by more than any stated margin, and it's otherwise too close to tell if one is within that margin. Signs are counted likewise. A percentage is null where the mean size is within the margin. Agreement between methods doesn't show that they're right.", "quantities": [{"quantity": "the binding energy at the best place found, with the Fermi level at mid-gap unless a note says otherwise, in eV (positive for attraction)", "methods_and_checks": ["Plane-wave PAW DFT, on periodic arrays of dislocations 1 to 4 nm apart. r²SCAN relaxed the structures, and the other methods are single points. This kind of calculation missed its small check against measurements. In Si, r²SCAN binds neutral O 44% and neutral B 90% more strongly than measured, and neutral Au 53% more weakly, though measurements average over sites. A weaker check of sites, mostly against images of nitride alloys, passed with 9 of 10: in eight cases in GaN, AlN and diamond (four from one experiment) r²SCAN puts the solute on the observed side of the core, as its size alone would, and in GaN it picks the dislocation that gathers more Al, but not the one that gathers more Mg. Binding energies in other hosts, and the charge levels, are unchecked."], "members": [{"member": "30° Shockley partial (In core)", "note": "Its charge is +1 at the core and −1 in the perfect crystal. Its Fermi level is 65% of the way up the gap. Its record lists doubts.", "r²SCAN": 0.65, "HSE06": 0.79}, {"member": "30° Shockley partial (P core)", "note": "Its charge is −1 at the core and −1 in the perfect crystal. Its record lists doubts.", "r²SCAN": 0.38, "HSE06": 0.41, "dielectric-dependent r²SCAN hybrid": 0.41}, {"member": "90° Shockley partial (In core; double period)", "note": "Its charge is +1 at the core and −1 in the perfect crystal. Its Fermi level is 64% of the way up the gap. Its record lists doubts."}, {"member": "90° Shockley partial (P core; double period)", "note": "Its charge is −1 at the core and −1 in the perfect crystal. Its record lists doubts."}, {"member": "perfect 60° dislocation (In core)", "note": "Its charge is −1 at the core and −1 in the perfect crystal. Its record lists doubts.", "r²SCAN": 0.42, "HSE06": 0.45, "dielectric-dependent r²SCAN hybrid": 0.44}, {"member": "perfect 60° dislocation (P core)", "note": "Its charge is +1 at the core and −1 in the perfect crystal. Its Fermi level is 63% of the way up the gap. Its record lists doubts.", "r²SCAN": 0.58, "HSE06": 0.77, "dielectric-dependent r²SCAN hybrid": 0.53}, {"member": "Lomer edge dislocation (In core)", "note": "Its charge is +1 at the core and −1 in the perfect crystal. Its record lists doubts.", "HSE06": 0.4}, {"member": "Lomer edge dislocation (P core)", "note": "Its charge is −1 at the core and −1 in the perfect crystal. Its record lists doubts."}, {"member": "perfect screw dislocation (glide set)", "note": "Its charge is +1 at the core and −1 in the perfect crystal.", "r²SCAN": 0.47, "HSE06": 0.78, "dielectric-dependent r²SCAN hybrid": 0.58}]}]}